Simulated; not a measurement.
{"formula": "Li6Zr6HCl18", "space_group": "P1", "property": "band gap and magnetic moments under pressure", "method": {"name": "r²SCAN, from cells of slightly less and more volume with the shape and atoms relaxed, at 0 K", "program": "dft", "known_error": "In our tests of r²SCAN on nine mostly stiff crystals without moments, the gap's dE/d ln V was on average 1.0 eV from the measured one and its dE/dP 7 meV per GPa, though a soft crystal's error per GPa can be many times that, and those tests say nothing of a magnet's slopes."}, "notes": ["The remaining notes are on the crystal's structure and ground state.", "r²SCAN can choose the wrong magnetic order, or give one to a crystal that really has none."], "caution": "Some of these results are doubtful; see the notes after them.", "structure": {"cell": {"a": 8.899, "b": 9.686, "c": 9.702, "alpha": 110.86, "beta": 107.85, "gamma": 107.77}, "sites": [["Li", "1a", 0, 0, 0], ["Li", "1a", 0.0671, 0.5179, 0.693], ["Li", "1a", 0.2531, 0.372, 0.4439], ["Li", "1a", 0.3321, 0.8987, 0.1466], ["Li", "1a", 0.4472, 0.822, 0.5247], ["Li", "1a", 0.8816, 0.0698, 0.626], ["Zr", "1a", 0.4097, 0.3533, 0.8415], ["Zr", "1a", 0.504, 0.3111, 0.1606], ["Zr", "1a", 0.641, 0.6765, 0.2137], ["Zr", "1a", 0.688, 0.2208, 0.9347], ["Zr", "1a", 0.8284, 0.5843, 0.9829], ["Zr", "1a", 0.9142, 0.5366, 0.2982], ["H", "1a", 0.6702, 0.4378, 0.0778], ["Cl", "1a", 0.0349, 0.7494, 0.8838], ["Cl", "1a", 0.1045, 0.2546, 0.5785], ["Cl", "1a", 0.136, 0.7068, 0.2302], ["Cl", "1a", 0.1928, 0.1841, 0.9122], ["Cl", "1a", 0.2226, 0.635, 0.5644], ["Cl", "1a", 0.2945, 0.1443, 0.2615], ["Cl", "1a", 0.3541, 0.6056, 0.9695], ["Cl", "1a", 0.4063, 0.0852, 0.6575], ["Cl", "1a", 0.4552, 0.5494, 0.3347], ["Cl", "1a", 0.5064, 0.0332, 0.0178], ["Cl", "1a", 0.5617, 0.5028, 0.7143], ["Cl", "1a", 0.5986, 0.9395, 0.3773], ["Cl", "1a", 0.7314, 0.9541, 0.7703], ["Cl", "1a", 0.7666, 0.3929, 0.4319], ["Cl", "1a", 0.8192, 0.8592, 0.1245], ["Cl", "1a", 0.8765, 0.3454, 0.8122], ["Cl", "1a", 0.9206, 0.8065, 0.4879], ["Cl", "1a", 0.9765, 0.2883, 0.1739]], "relaxed_in": "r²SCAN", "starting_structure": "a calculated one from the Materials Project"}, "values": {"gap_slope_with_pressure_meV_per_GPa": -12.8, "gap_slope_with_log_volume_eV": 0.3, "least_direct_gap_slope_with_log_volume_eV": 0.32, "log_moment_slope_with_log_volume": null, "hydrostatic_bulk_modulus_GPa": 23.6}, "ground_state": {"method": "r²SCAN", "program": "dft", "energy_above_hull_meV_per_atom": 8, "band_gap_eV": 0.46, "magnetic_order": "ferromagnetic", "kind_of_order_is_decided_in_this_method": false}, "notes_on_the_results": {"notes": ["With 2% less and more volume (steps of 0.02 in ln V), and the shape and atoms relaxed, in the same magnetic order, the pressure changes by +0.51 and −0.44 GPa, which is a bulk modulus of 23.6 GPa. Each 1% of volume changes a by 0.21%, b by 0.37% and c by 0.38%, and the angles too.", "The r²SCAN gap changes by −5 meV when squeezed and by +7 meV when stretched, so dE/d ln V is 0.30 eV and dE/dP is −12.8 meV per GPa.", "The least direct gap changes by −6 meV when squeezed and by +7 meV when stretched, so its dE/d ln V is 0.32 eV and its dE/dP is −13.4 meV per GPa.", "The moments are too weak for a slope, at 0.045 μB per atom. From the squeezed cell to the stretched one, the integral of the spin density's size is 0.045, 0.045 and 0.045 μB per atom.", "A slope of under 1 eV in the volume is within the method's error, so even its sign is unsure.", "The remaining notes are on the crystal's structure and ground state.", "The crystal's relaxation began in space group R-3 with 31 atoms in the primitive cell, and didn't keep that symmetry.", "In r²SCAN, a gap as narrow as this crystal's is often half the real one, or less."]}, "run_times": {"this_property": ["r²SCAN relaxation in a fixed cell, 11 runs (31 atoms, 80 k-points, spin-polarised): from 4.1 min (3 steps) to 12 min (11 steps) on 16 vCPUs (AMD EPYC), summing to 83 min.", "r²SCAN single point with band energies, 3 runs (31 atoms, 80 k-points, bands at 68 k-points, spin-polarised): 2.0 to 2.2 min each on 16 vCPUs (AMD EPYC), summing to 6.4 min.", "Together these used 24 vCPU-hours."]}}